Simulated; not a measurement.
{"formula": "NaPu2Br6", "space_group": "R3", "property": "electric field gradients and quadrupole couplings", "method": {"name": "r²SCAN+U (U = 1 eV on Pu)", "program": "dft", "known_error": "In our tests on 74 crystals, none a known magnet or with a U, 83 quadrupole couplings lay typically 10% from the measured ones, but small ones can be far off, and in four salts with nearly degenerate d orbitals Fe's Mössbauer splittings were mostly 1.6 to 3 times too large."}, "notes": ["The gradients are for atoms at rest. Vzz is the tensor's principal value of largest size. A coupling is the size of eQVzz/h, for the isotope's tabulated quadrupole moment Q (Stone, IAEA, INDC(NDS)-0833, 2021). A site's number counts its element's sites in the structure's order.", "Spin–orbit coupling is left out, which can move the gradients at and beside Pu. In our tests it moved some heavy elements' by next to nothing, and Bi's in Bi₂Se₃ by over half.", "The remaining notes are on the crystal's structure and ground state.", "In our tests, r²SCAN+U put plutonium's dihalides, Pu₂Cl₅ and Pu₂Br₅ 40 to 110 meV per atom below mixtures of the metal and the trihalide. That is doubtful, since a study of the phase diagram of Pu and PuCl₃ found no lower chloride (Los Alamos report LADC-5728).", "r²SCAN+U can choose the wrong magnetic order, or give one to a crystal that really has none."], "caution": "Some of these results are doubtful; see the notes after them.", "structure": {"cell": {"a": 7.465, "c": 20.352}, "sites": [["Na", "3a", 0, 0, 0], ["Pu", "3a", 0, 0, 0.31], ["Pu", "3a", 0, 0, 0.4988], ["Br", "9b", 0.0199, 0.3532, 0.5721], ["Br", "9b", 0.0349, 0.6746, 0.0705]], "relaxed_in": "r²SCAN+U (U = 1 eV on Pu)", "starting_structure": "a calculated one from the Alexandria database"}, "values": {"sites": {"Na": {"Vzz_1e21_V_per_m2": 0.039, "asymmetry": 0.47, "isotope": "23Na", "quadrupole_coupling_size_MHz": 0.099, "highest_NQR_line_MHz": 0.051}, "Pu1": {"Vzz_1e21_V_per_m2": null}, "Pu2": {"Vzz_1e21_V_per_m2": null}, "Br1": {"Vzz_1e21_V_per_m2": 9.11, "asymmetry": 0.85, "isotope": "79Br", "quadrupole_coupling_size_MHz": 68.0, "highest_NQR_line_MHz": 37.9}, "Br2": {"Vzz_1e21_V_per_m2": -9.44, "asymmetry": 0.32, "isotope": "79Br", "quadrupole_coupling_size_MHz": 70.5, "highest_NQR_line_MHz": 35.8}}}, "ground_state": {"method": "r²SCAN+U", "program": "dft", "energy_above_hull_meV_per_atom": 20, "magnetic_order": "ferromagnetic"}, "notes_on_the_results": {"notes": ["In 10²¹ V/m², Vzz comes out as +6.1 (asymmetry 0.62) at Pu1 and −3.93 (asymmetry 0.98) at Pu2. That isn't given as a value, since the f shell may be partly filled, and this calculation can't be relied on for which of its orbitals are filled.", "By Löwdin's projections, Br1's p orbital along the axis of Vzz holds 1.74 electrons, and the two across it 1.84 each on average; Br2's p orbital along the axis of Vzz holds 1.86 electrons, and the two across it 1.77 each on average. These counts move charge from anions to cations, so they compare only between sites with like neighbours, and to about 0.03 electron. In our tests an imbalance of under 0.2 electron followed the gradient poorly.", "The gradients are those of the magnetic state, whose order, uneven filling of the orbitals or slight distortion can give a site a gradient or an asymmetry that the structure's symmetry forbids. Where it makes a site's atoms differ, the largest is given. Vzz runs from +8.72 to +9.11 at Br1 and from −9.44 to −8.25 at Br2. An NQR line leaves out the hyperfine field of that order, which would split it.", "Where the asymmetry is near 1, Vzz's sign and axis say little.", "The remaining notes are on the crystal's structure and ground state.", "The ground state's moments on plutonium are the spins alone, without the orbital moments that spin–orbit coupling brings. The real moments on plutonium, and their order, may be quite different, or they may vanish.", "An order of the f orbitals strains the crystal by up to 1.0% and shifts atoms by up to 0.03 Å, which is averaged out in the structure that is given.", "The electrons with a U may settle in several states, and this is the lowest that a search found in this cell."]}, "run_times": {"this_property": ["r²SCAN+U single point with electric field gradients (9 atoms, 384 k-points, spin-polarised): 6.0 min on 16 vCPUs (Intel Xeon).", "r²SCAN+U single point (9 atoms, 384 k-points, spin-polarised): 7.5 min on 16 vCPUs (Intel Xeon).", "Together these used 3.6 vCPU-hours."]}}